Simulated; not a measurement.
{"formula": "BiOBr", "space_group": "P4/nmm", "property": "an insulator's optical gap, which is its quasiparticle gap less the exciton's binding", "method": {"name": "G₀W₀ with the Wannier–Mott model, starting from the crystal as relaxed in r²SCAN+rVV10", "program": "dft", "as_run": ["Optical gap by G₀W₀, with the Wannier–Mott model in place of the Bethe–Salpeter equation, in the DFT code, from r²SCAN's states on its structure from r²SCAN+rVV10. Spin–orbit coupling, phonons and the ions' screening are left out."], "by_quantity": ["optical gap: G₀W₀ and the Wannier–Mott model, for the lowest exciton, which may be dark or indirect; estimated for the indirect exciton, with the direct one at 3.81 eV, and with the binding by the Wannier–Mott model"], "in_general": "The lowest singlet exciton's binding energy is taken off G₀W₀'s gap from r²SCAN, which copper can make 1 eV too low. Spin–orbit coupling, phonons and the ions' screening are left out. The result missed 45 measured optical gaps above 3 eV by 0.4 eV on average, against HSE06's 0.8. It was 0.3 eV too high in d⁰ and f⁰ oxides under 5 eV, probably partly because our basis is incomplete, and averaged 0.3 too low above 5 eV. The DFT code calculates the quasiparticle levels and solves the equation. Our own scripts extrapolate both in k-points and basis, subtract the binding from the gap, and use the Wannier–Mott formula for an exciton that is too wide.", "caveats": ["No parameter was fitted to measurement, but r²SCAN is G₀W₀'s usual start here because it came nearest to measured gaps in tests, which may have included this crystal."]}, "notes": ["Optical gap by G₀W₀, with the Wannier–Mott model in place of the Bethe–Salpeter equation, in the DFT code, from r²SCAN's states on its structure from r²SCAN+rVV10. Spin–orbit coupling, phonons and the ions' screening are left out."], "caution": "Some of these results are doubtful; see the notes after them.", "values": {"optical_gap_by_G₀W₀_and_the_Wannier–Mott_model_in_eV": "3.44 (estimated for the indirect exciton, with the direct one at 3.81 eV, and with the binding by the Wannier–Mott model)", "energy_of_the_lowest_direct_exciton_by_G₀W₀_and_the_Wannier–Mott_model_in_eV": 3.81, "excess_of_the_least_direct_gap_over_the_band_gap_by_G₀W₀_before_the_exciton_in_eV": 0.37, "binding_energy_of_the_exciton_that_the_optical_gap_counts_in_eV": "0.1 (by the Wannier–Mott model)", "band_gap_by_G₀W₀_before_the_exciton_in_eV": 3.54, "is_found_to_have_a_dark_or_weak_lowest_exciton_with_no_bright_line_within_0.4_eV_(counted_as_no_if_its_brightness_isn't_calculated)": false}, "structure": {"origin_choice": 2, "cell": {"a": 3.919, "c": 8.161}, "sites": [["Bi", "2c", 0.25, 0.25, 0.1525], ["O", "2a", 0.75, 0.25, 0], ["Br", "2c", 0.25, 0.25, 0.6576]], "relaxed_in": "r²SCAN+rVV10", "starting_structure": "a measured one from the Crystallography Open Database"}, "notes_on_the_results": {"notes": ["Band gap by G₀W₀: 3.54 eV, indirect, from a point near k = (0.4, 0, 0.5) to Z. The least direct gap is 3.91 eV, at Z. Here k is in the reciprocal axes of the conventional cell.", "The exciton is too wide for the equation's k-meshes, so its binding there isn't settled. The Wannier–Mott model stands in, with r²SCAN's masses and an electronic permittivity of 6.04 by perturbation theory. It gives a binding energy of 0.10 eV. The exciton's brightness isn't calculated.", "Optical gap: 3.44 eV, with a numerical error of about 0.11 eV. That is an estimate of the indirect exciton's energy. Only the direct exciton is calculated, which lies at 3.81 eV, and the indirect one is taken to be bound as strongly. Light makes an indirect exciton only with a phonon, so absorption begins weakly.", "Spin–orbit coupling narrows r²SCAN's gap by 0.35 eV, which isn't included."], "on_the_method": {"caveats": ["The exciton is too wide for the equation's k-meshes, so its binding there isn't settled. The Wannier–Mott model stands in, with r²SCAN's masses and an electronic permittivity of 6.04 by perturbation theory. It gives a binding energy of 0.10 eV.", "Optical gap: 3.44 eV, with a numerical error of about 0.11 eV. That is an estimate of the indirect exciton's energy."], "uncertainty_of_the_calculation": {"optical gap": "0.11 eV"}}}, "run_times": {"this_calculation": ["G₀W₀@r²SCAN quasiparticle energies with their ground state, 6 runs (6 atoms): from 8 s (4 k-points, 313 bands, 100 eV screening cutoff) to 31 s (4 k-points, 1,239 bands, 260 eV screening cutoff) on 4 vCPUs (Intel Xeon), summing to 1.8 min.", "r²SCAN+rVV10 single point with band energies (6 atoms, 64 k-points, bands at 6 k-points): 3 s on 4 vCPUs (AMD EPYC).", "r²SCAN single point, 2 runs (6 atoms): 3 s (64 k-points) and 5 s (294 k-points) on 4 vCPUs (AMD EPYC).", "r²SCAN single point with band energies, 6 runs (6 atoms): from 3 s (64 k-points, bands at 2 k-points) to 10 s (294 k-points, bands at 53 k-points) on 4 vCPUs, summing to 36 s.", "r²SCAN DFPT permittivity and Born charges with their ground state (6 atoms, 192 k-points, 384-point k-mesh for the field's response in a reduced basis, 864-point k-mesh for the sum of the electric susceptibility): 94 s on 4 vCPUs (Intel Xeon).", "BSE@r²SCAN singlet and triplet excitons with their ground state and RPA screening, 4 runs (6 atoms, 6 valence and 2 conduction bands, 101 empty bands in the screening, 50 eV screening cutoff): from 12 s (100 k-points) to 5.0 min (726 k-points) on 16 vCPUs (Intel Xeon), summing to 7.8 min.", "r²SCAN+SOC single point with band energies (6 atoms, 64 k-points, with a search for the band edges over many further k-points): 4 s on 16 vCPUs (AMD EPYC).", "Together these used 2.4 vCPU-hours."]}}